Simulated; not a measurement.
{"material": "amorphous C₆₀Si₄₀ at 2.815 g/cm³", "nominal_atomic_percent": {"C": 60.0, "Si": 40.0}, "how_its_cells_were_made": "Learned potentials (NEPs) cooled 6 melts of about 100 atoms (starting temperature 4000 to 4300 K) at 9.1 to 570 K/ps, at the stated density. Of several coolings of each, the amorphous one of lowest energy was annealed by the learned potential PET-MAD. The amorphous ones were 6 from the NEP fitted to PBEsol. VASP, in r²SCAN+rVV10 without spin, then relaxed each glass's atoms at 0 K. Springs hindered gas molecules from forming while it was hot. The density is an input. So fast a quench leaves far more dangling bonds than a real film has, and the composition may really crystallise or unmix.", "cell": "Number 6 of 6. One cell's values scatter about the glass's.", "atoms_in_the_cell": {"C": 60, "Si": 40}, "structure": {"method": "A learned potential's quench, last relaxed in r²SCAN+rVV10 by our DFT code.", "cubic_cell_side_angstrom": 10.284, "positions_angstrom": {"C": [[8.75, 7.84, 2.89], [5.93, 1.36, 7.13], [9.0, 3.73, 7.53], [2.66, 5.22, 2.55], [9.09, 2.07, 5.46], [0.63, 2.64, 2.7], [9.83, 5.18, 2.82], [8.78, 5.18, 7.9], [6.78, 5.11, 2.26], [4.33, 0.78, 3.28], [3.56, 4.31, 9.43], [9.77, 7.93, 0.48], [5.9, 0.19, 6.31], [8.7, 0.08, 8.23], [5.22, 2.65, 4.87], [1.79, 0.18, 8.37], [3.75, 2.72, 5.29], [5.38, 7.89, 1.61], [5.33, 4.08, 7.01], [9.28, 7.32, 9.44], [4.14, 8.63, 0.99], [6.12, 5.93, 9.66], [3.34, 7.93, 3.63], [1.02, 4.96, 5.51], [1.99, 7.11, 8.51], [5.92, 2.93, 10.27], [7.57, 5.15, 5.23], [2.56, 3.63, 8.41], [3.9, 8.45, 9.87], [1.46, 1.66, 5.5], [5.85, 0.15, 4.93], [6.6, 8.94, 9.2], [6.22, 9.03, 4.45], [6.68, 1.47, 10.25], [4.05, 4.56, 2.06], [1.04, 9.04, 2.65], [5.06, 6.01, 4.32], [8.92, 8.84, 5.71], [8.78, 0.26, 3.19], [3.17, 0.72, 4.0], [5.99, 2.76, 6.32], [1.16, 4.43, 8.86], [9.17, 10.08, 1.76], [0.49, 9.13, 0.2], [0.12, 6.19, 5.98], [6.25, 0.52, 1.18], [5.58, 1.34, 4.05], [2.84, 1.76, 4.98], [8.02, 2.59, 2.06], [2.53, 5.49, 5.81], [3.1, 1.58, 0.59], [1.8, 8.76, 5.81], [2.05, 6.21, 1.42], [8.0, 7.96, 6.64], [8.82, 4.33, 0.21], [0.09, 7.89, 3.23], [4.95, 7.28, 7.0], [10.21, 1.83, 10.16], [8.63, 8.59, 1.47], [0.47, 9.95, 1.55]], "Si": [[0.03, 0.27, 9.18], [6.19, 8.56, 6.31], [8.55, 1.39, 0.68], [2.84, 7.21, 6.8], [7.21, 3.8, 1.01], [7.12, 1.25, 2.84], [1.12, 4.38, 3.46], [2.09, 8.82, 9.3], [2.58, 7.97, 1.97], [4.08, 3.26, 0.66], [0.23, 6.63, 1.85], [9.49, 3.65, 1.92], [5.54, 6.01, 1.22], [8.58, 6.14, 6.37], [8.17, 5.78, 9.52], [7.84, 3.32, 6.07], [5.78, 5.66, 5.98], [4.38, 0.35, 1.45], [9.87, 3.45, 9.23], [2.88, 1.64, 8.91], [1.27, 0.11, 6.59], [5.41, 4.42, 3.42], [1.22, 1.5, 1.28], [10.05, 1.52, 4.0], [3.43, 3.99, 6.64], [5.33, 7.56, 8.88], [3.25, 6.14, 4.17], [8.1, 9.06, 4.09], [6.8, 8.95, 0.82], [8.16, 5.81, 3.36], [2.29, 9.35, 4.09], [5.17, 7.81, 3.52], [9.28, 0.31, 6.47], [0.28, 6.12, 8.1], [8.27, 8.53, 8.41], [6.82, 0.56, 8.64], [2.29, 5.65, 9.82], [0.24, 7.86, 5.18], [5.4, 4.31, 8.92], [0.23, 3.17, 6.2]]}}, "density": {"method": "It's an input.", "g_per_cm3": 2.81}, "pressure": {"method": "The static pressure at that density, in r²SCAN+rVV10 by our DFT code.", "known_error": "It was within 1.5 GPa of VASP's in 19 films. It depends on the quench, and isn't a prediction of a deposited film's stress.", "gpa": -8.8}, "thermal_conductivity": {"method": "Calculated by the harmonic theory of Allen and Feldman, in r²SCAN+rVV10 without spin, by our plane-wave PAW DFT code. That relaxed the cell's atoms again at its volume, to 0.003 eV/Å, and found its force constants by perturbation theory, at 500 eV and the k-point (¼, ¼, ¼). They were interpolated to 4×4×4 wavevectors. The long-ranged forces of the Born charges are left out in this cell, where the filled and empty levels at that k-point, which may be a defect's, lie within 0.5 eV, and the levels there are smeared by 0.05 eV. A mode's diffusivity sums its couplings to the others by the heat flux, and we gave that sum's delta function a Gaussian's standard deviation of 1.9 meV, which is four spacings of the lower half of the modes. The modes have Bose–Einstein statistics, and the structure is frozen at every temperature. Anharmonicity, the long free paths of sound waves, any electrons' heat and a film's interfaces are left out.", "known_error": "It failed its check, and can read far too low. For 17 films of silicon nitride, silicon and carbon at room temperature, it gave a median 0.7 of the measured value, and 0.4 to 1.0 for eight in ten. It told them apart no better than one constant does. Hydrogenated silicon came out at a third of the measured value, and a bulk diamond-like carbon at under a tenth. Three carbon films read 0.8 to 1.5 at room temperature, and 0.4 to 0.9 at 100 K.", "cautions": ["Some of these results are doubtful; see the notes after them."], "at_300_k_w_per_m_k": 1.37, "along_x_y_and_z_at_300_k_w_per_m_k": [1.34, 1.43, 1.35], "by_temperature_w_per_m_k": {"100 K": 0.556, "150 K": 0.881, "200 K": 1.11, "250 K": 1.27, "300 K": 1.37, "400 K": 1.51, "500 K": 1.58, "600 K": 1.62}, "notes_on_the_results": {"cautions": ["In this cell, halving or doubling the Gaussian changes the value at 300 K by 17%.", "In this cell, halving or doubling the Gaussian changes the value at 100 K by 33%."]}}, "run_times": ["r²SCAN+rVV10 relaxation, perturbation theory and Allen–Feldman sums in our DFT code (100 atoms): 423 s on 16 vCPUs (AMD EPYC)."]}